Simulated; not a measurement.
{"formula": "Al17O21N3", "space_group": "P1", "property": "point defect", "of": {"defect": "interstitial H"}, "method": {"name": "HSE06 supercell at one k-point, with the atoms held where r²SCAN left them after a search in PBEsol, and corrected for its size", "program": "VASP 6.6.1, with our DFT code for the band gap and the permittivities, and pydefect 0.10.1 for the correction", "known_error": "Hydrogen's levels were 0.09 eV from measured ones on average in eight semiconductors, though in wide gaps it came out deep where a shallow state is also seen."}, "notes": ["Charges from +1 to −1 were calculated, in a supercell of 82 atoms whose images lie 9.6 Å apart. There, at one mean-value k-point, away from Γ, VASP relaxed twelve defect structures with PBEsol, and then, with r²SCAN, the best at each charge that the defect held. A relaxation stops, often at its first step in the second functional, once it is predicted to gain under 4 meV more in the first or 8 meV in the second, and that gain is counted. One that runs out of steps may have up to 50 meV left. The size correction (after Kumagai and Oba) uses a static permittivity of 8.9 to 9.5 by axis.", "Only its likeliest places were calculated, so a lower one may have been missed. Only the nearest neighbours are listed, so longer bonds may be left out.", "The remaining notes are on the crystal's structure and ground state.", "The gap in r²SCAN is typically 20 to 30% too narrow, by our tests."], "caution": "Some of these results are doubtful; see the notes after them.", "values": {"host_band_gap_eV": 5.87, "stable_charges": null, "transition_levels": [{"charges": "+1/-1", "above_valence_band_eV": null, "below_conduction_band_eV": null}]}, "structure": {"cell": {"a": 5.656, "b": 7.923, "c": 9.643, "alpha": 66.24, "beta": 73, "gamma": 89.6}, "sites": [["Al", "1a", 0, 0, 0], ["Al", "1a", 0.0035, 0.9971, 0.5058], ["Al", "1a", 0.0824, 0.7012, 0.8335], ["Al", "1a", 0.1705, 0.1707, 0.6706], ["Al", "1a", 0.1809, 0.6571, 0.1637], ["Al", "1a", 0.2632, 0.6252, 0.5082], ["Al", "1a", 0.3358, 0.3366, 0.8489], ["Al", "1a", 0.3517, 0.3309, 0.3306], ["Al", "1a", 0.419, 0.0327, 0.1677], ["Al", "1a", 0.5026, 0.9963, 0.5072], ["Al", "1a", 0.5951, 0.9652, 0.8413], ["Al", "1a", 0.6521, 0.6619, 0.6833], ["Al", "1a", 0.6692, 0.6589, 0.1627], ["Al", "1a", 0.744, 0.3687, 0.505], ["Al", "1a", 0.8243, 0.3295, 0.8465], ["Al", "1a", 0.8287, 0.8228, 0.3447], ["Al", "1a", 0.9233, 0.294, 0.1779], ["O", "1a", 0.0096, 0.2475, 0.0021], ["O", "1a", 0.0145, 0.2391, 0.5029], ["O", "1a", 0.1456, 0.904, 0.1723], ["O", "1a", 0.1682, 0.4164, 0.1891], ["O", "1a", 0.1678, 0.4046, 0.6833], ["O", "1a", 0.1694, 0.9242, 0.6612], ["O", "1a", 0.3206, 0.089, 0.843], ["O", "1a", 0.3272, 0.0814, 0.3427], ["O", "1a", 0.338, 0.5754, 0.8327], ["O", "1a", 0.3429, 0.5828, 0.3256], ["O", "1a", 0.4944, 0.7577, 0.0202], ["O", "1a", 0.504, 0.2407, 0.9958], ["O", "1a", 0.6619, 0.4175, 0.6837], ["O", "1a", 0.6679, 0.4205, 0.1813], ["O", "1a", 0.6804, 0.9111, 0.6662], ["O", "1a", 0.6897, 0.9046, 0.1726], ["O", "1a", 0.8415, 0.0676, 0.3468], ["O", "1a", 0.8399, 0.5764, 0.8219], ["O", "1a", 0.8477, 0.5951, 0.326], ["O", "1a", 0.9982, 0.7589, 0.5003], ["O", "1a", 1.0001, 0.7455, 0.0138], ["N", "1a", 0.4823, 0.2355, 0.5063], ["N", "1a", 0.5239, 0.7585, 0.506], ["N", "1a", 0.8615, 0.0944, 0.8359]], "relaxed_in": "r²SCAN", "starting_structure": "a calculated one from the Materials Project"}, "ground_state": {"method": "r²SCAN", "program": "our DFT code", "energy_above_hull_meV_per_atom": 52, "magnetic_order": "none"}, "notes_on_the_results": {"notes": ["VASP then ran HSE06 on two of the defect's structures and on the perfect cell, with the atoms held. Those are the states that were stable in r²SCAN or might become so, and the hybrid hasn't tested any other charge. The valence-band top is the perfect cell's highest level, moved by r²SCAN's step from its k-point to the true top, and the gap of 5.9 eV is HSE06's by our DFT code.", "As the Fermi level rises through the gap, the defect's charge seems to go from +1 to −1. (+1/−1) isn't settled: at a charge of 0, the search for a trapped electron found only one that has at most a quarter of its orbital on any one atom, and whose depth this method can't give. Such a carrier can still be a small polaron that one atom shares with its neighbours. By r²SCAN or r²SCAN+rVV10, with the self-interaction taken out, most that we examined had over two thirds of their orbital on seven atoms. Whatever that state's energy, the charges +1 and −1 cross 4.06 eV above the valence-band top and 1.81 eV below the conduction-band bottom, so the donor level is at least that deep. The charge of −1 may not be stable at all, since the state at a charge of 0 may lie lower.", "Counting from the valence-band top, the study from r²SCAN's energies, in the same gap, has (+1/−1) unsettled at 4.07 eV.", "At a charge of +1, it has 1 O at 1.00 Å. At a charge of −1, it has 2 Al at 1.55 to 1.60 Å.", "HSE06 often makes so wide a gap too narrow, by a few tenths of an eV or, in the widest, by over 2 eV, so levels may lie further from one edge or both than is given, and one just inside the true gap may be missed."]}, "run_times": {"this_property": ["Our DFT code, r²SCAN single point (41 atoms, 36 k-points): 31 s on 4 vCPUs (Intel Xeon 6975P-C).", "Our DFT code, HSE06 single point with band energies (41 atoms, 16 k-points, bands at 2 k-points): 3.2 min on 16 vCPUs (AMD EPYC).", "Our DFT code, r²SCAN single point with band energies (41 atoms, 54 k-points, bands at 4 k-points): 38 s on 4 vCPUs (AMD EPYC 9R45).", "Our DFT code, r²SCAN DFPT Γ-point phonons, permittivity and Born charges with their ground state (41 atoms, 36 k-points, further k-points of its own for the field's response): 2.4 min on 16 vCPUs (AMD EPYC).", "pydefect, finite-size charge corrections, 17 runs: 2 to 4 s each on 4 vCPUs, summing to 48 s.", "Its runs, timed or not, include those on the perfect crystal, and the semilocal search for the defect's structures."]}}